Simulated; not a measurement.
{"formula": "AgAuGa2Te4", "space_group": "I-4", "property": "electric field gradients and quadrupole couplings", "method": {"name": "r²SCAN+rVV10", "program": "dft", "known_error": "These runs use's own PAW data, which differ from the ground state's."}, "notes": ["The gradients are for atoms at rest. Vzz is the tensor's principal value of largest size. A coupling is the size of eQVzz/h, for the isotope's tabulated quadrupole moment Q (Stone, IAEA, INDC(NDS)-0833, 2021). A site's number counts its element's sites in the structure's order.", "Spin–orbit coupling is left out, which can move the gradients at and beside Au and Te. In our tests it moved some heavy elements' by next to nothing, and Bi's in Bi₂Se₃ by over half.", "The remaining notes are on the crystal's structure and ground state.", "The ground state's two gaps alone don't show whether spin–orbit coupling has inverted the bands.", "r²SCAN+rVV10 puts Cu's and Ag's filled d levels too high, so such a compound's gap is typically 0.6 to 1.1 eV too narrow, and can close.", "With spin–orbit coupling a gap in r²SCAN+rVV10 is usually too narrow, unless the bands are inverted, so it needn't be nearer the real one than the gap without."], "values": {"sites": {"Ag": {"Vzz_1e21_V_per_m2": 1.97, "asymmetry": 0.0}, "Au": {"Vzz_1e21_V_per_m2": 4.16, "asymmetry": 0.0, "Vzz_axis": "along c", "isotope": "197Au", "quadrupole_coupling_size_MHz": 55.0, "highest_NQR_line_MHz": 27.5}, "Ga1": {"Vzz_1e21_V_per_m2": -0.37, "asymmetry": 0.0, "isotope": "69Ga", "quadrupole_coupling_size_MHz": 1.55, "highest_NQR_line_MHz": 0.774}, "Ga2": {"Vzz_1e21_V_per_m2": -0.047, "asymmetry": 0.0, "isotope": "69Ga", "quadrupole_coupling_size_MHz": 0.196, "highest_NQR_line_MHz": 0.098}, "Te": {"Vzz_1e21_V_per_m2": -25.9, "asymmetry": 0.68}}}, "structure": {"cell": {"a": 6.271, "c": 12.132}, "sites": [["Ag", "2a", 0, 0, 0], ["Au", "2c", 0, 0.5, 0.25], ["Ga", "2b", 0, 0, 0.5], ["Ga", "2d", 0, 0.5, 0.75], ["Te", "8g", 0.2358, 0.2479, 0.6259]], "relaxed_in": "r²SCAN+rVV10", "starting_structure": "a calculated one from the Open Quantum Materials Database"}, "ground_state": {"method": "r²SCAN+rVV10", "program": "dft", "energy_above_hull_meV_per_atom": 21, "magnetic_order": "none"}, "notes_on_the_results": {"notes": ["By Löwdin's projections in the DFT code, Au's d orbitals hold 9.81 electrons, and dxy + dx²−y² − (dxz + dyz)/2 − dz² is 0.00, with z along the axis of Vzz. These counts move charge from anions to cations, so they compare only between sites with like neighbours, and to about 0.03 electron. A positive imbalance makes Vzz more positive, but uneven p orbitals, which aren't counted, often outweigh it.", "The gradient at Au is less sure than the known error says. Those of linear gold(I) were 11 to 38% too small, and those of square-planar gold(III) up to 1.9 mm/s off, most of all where the measured one is near zero."]}, "run_times": {"this_property": ["r²SCAN+rVV10 single point with electric field gradients (8 atoms, 144 k-points): 24 s on 4 vCPUs (Intel Xeon).", "r²SCAN+rVV10 single point (8 atoms, 144 k-points): 38 s on 4 vCPUs (AMD EPYC).", "Together these used 4.1 vCPU-minutes."]}}